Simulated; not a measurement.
{"formula": "GaAlN2", "space_group": "P-4m2", "property": "point defect", "of": {"defect": "Mg on Ga's site"}, "method": {"name": "r²SCAN supercell at one k-point, searched from several starting structures in PBEsol, relaxed in VASP, given its energies by single points in our DFT code, corrected for its size, and set against HSE06's band edges", "program": "VASP 6.6.1 for the supercells' structures, with our DFT code for their energies, our DFT code for the band edges and the permittivity, and pydefect 0.10.1 for the correction", "known_error": "Twenty-four acceptors' levels were 0.26 eV from measured ones on average, and mostly too deep, and localised holes were up to 0.8 eV too deep; formation energies were 0.5 eV off for Schottky and Frenkel pairs, nearly all in halides, and a like calculation of neutral oxygen vacancies was 0.8 eV off. All those tests but the oxygen vacancies' had VASP's energies for the supercells, and not our DFT code's. The cells weren't relaxed again in our DFT code, which would usually change the energies only slightly."}, "notes": ["Charges from +1 to −1 were calculated, in a supercell of 72 atoms whose images lie 9.9 Å apart. There, at one mean-value k-point, away from Γ, VASP relaxed eight defect structures with PBEsol, and then, with r²SCAN, the best at each charge that the defect held. A relaxation stops, often at its first step in the second functional, once it is predicted to gain under 4 meV more in the first or 8 meV in the second, and that gain is counted. One that runs out of steps may have up to 50 meV left. The size correction (after Kumagai and Oba) uses a static permittivity of 8.8 to 8.9 by axis.", "The remaining notes are on the crystal's structure and ground state.", "The gap in r²SCAN is typically 20 to 30% too narrow, by our tests."], "caution": "Some of these results are doubtful; see the notes after them.", "structure": {"cell": {"a": 3.139, "c": 4.423}, "sites": [["Ga", "1a", 0, 0, 0], ["Al", "1c", 0.5, 0.5, 0.5], ["N", "2g", 0, 0.5, 0.2609]], "relaxed_in": "r²SCAN", "starting_structure": "a calculated one from the Open Quantum Materials Database"}, "values": {"host_band_gap_eV": 4.17, "stable_charges": [0, -1], "further_charges_may_be_stable": true, "transition_levels": [{"charges": "0/-1", "above_valence_band_eV": 0.82, "below_conduction_band_eV": 3.35, "kind": "hole localised at the defect"}], "formation_energy_with_fermi_level_at_valence_band_top_eV": {"0": 2.23, "-1": 3.05}, "formation_energy_with_fermi_level_in_mid_gap_eV": 0.96, "growth_for_these_energies": {"favours_the_defect": "most", "chemical_potentials_from_elements_at_0_K_eV": {"Mg": -0.85, "Ga": -0.28}, "in_equilibrium_with": ["the phases into which the crystal would decompose, in its place", "N₂ gas at 1000 K and 1 bar", "solid GaN from the Materials Project", "solid Mg₃N₂ from the Materials Project"]}, "unpaired_electrons": {"0": 1, "-1": 0}}, "ground_state": {"method": "r²SCAN", "program": "our DFT code", "energy_above_hull_meV_per_atom": 16, "magnetic_order": "none"}, "notes_on_the_results": {"notes": ["Aligned by the mean electrostatic potential, HSE06's valence-band top lies 0.62 eV below r²SCAN's, and its conduction-band bottom 0.18 eV above r²SCAN's, whose gap is 3.37 eV with the supercell's settings. Unless it is said below, a deep level stays put while those edges move, so its depth changes by that edge's shift.", "The formation energies and levels are from single points in our DFT code with r²SCAN, at the same k-point, on the structures that VASP relaxed: the perfect cell's and the defect's at charges of +1, 0 and −1, and also as the trapped hole distorts it. The elements' energies are our DFT code's too, as the chemical potentials are. The structures, the spins, the orbitals that decide which states count and the relaxation that follows a capture are VASP's. So are r²SCAN's own gap and band edges above.", "At the level (0/−1) the hole is localised on a single N (one with 2 Al, 1 Ga and 1 Mg neighbours). Its energy is taken from the orbital that it empties, in the distorted cell with that orbital filled, since r²SCAN would spread it out, and moves with the valence-band top from r²SCAN to HSE06. In our tests holes that spread this far over their neighbours came out 0.2 to 0.3 eV too deep in a cell of the usual size. It isn't known whether the defect can turn positive, since no starting structure put a second hole into the first one's distortion.", "At a charge of −1, it has 4 N at 2.03 Å, where Ga had 4 N at 1.95 Å. At a charge of 0 the defect has the localised hole. 52% of its orbital is on one N, with 13% in all on two more N nearby. The first N's 2 bonds to Al, of 1.85 Å, lengthen by 0.05 Å, its bond to Ga, of 1.91 Å, lengthens by 0.05 Å, and its bond to Mg, of 2.03 Å, lengthens by 0.13 Å.", "These energies put the crystal 16 meV per atom above its competing phases of other formulas, which is within the functional's error, so it is taken as level with them, which narrows the chemical potentials' range or fixes them.", "The following capture's numbers are only for information, and aren't settled, since the carrier is loosely trapped, and in GaN such a one's emission came out 0.8 eV too low. At a charge of 0 the defect can capture an electron from the conduction-band bottom, which frees 3.35 eV. The atoms then move, by 1.0 amu^½ Å in mass-weighted distance, and give 0.54 eV to phonons, so the emission peaks at 2.81 eV. Of that relaxation, 0.19 eV is the correction for the cell's size, mostly for the ions' polarisation beyond it. The motion and its forces are only those within the cell. By the forces that set off that motion, the phonons' mean energy is 69 meV, and so the Huang–Rhys factor is 7.8. That makes the band 0.46 eV wide at half its height in the cold, and 0.49 eV at 300 K. The two states' parabolas cross 3.6 eV up, which is the classical barrier to capture without light. Any error in HSE06's gap passes into these energies.", "With the Fermi level at the valence-band top, the formation energy is 3.84 eV at a charge of +1. By these runs that charge is never stable, and in a larger cell the defect may not keep it.", "N₂ is taken as no richer than at 1000 K and 1 bar, and all else is at 0 K. With the Fermi level less than 1.12 eV below the conduction-band bottom its energy is below zero, so it would form until it had pushed the Fermi level back.", "Only the nearest neighbours are listed, so longer bonds may be left out. HSE06 often makes so wide a gap too narrow, by a few tenths of an eV or, in the widest, by over 2 eV, so levels may lie further from one edge or both than is given, and one just inside the true gap may be missed. The edges' error also passes into the formation energies of charged states, and of those with a shallow or localised carrier.", "The remaining notes are on the crystal's structure and ground state.", "Another structure of this formula, one from the Materials Project in space group P3m1, lies 8 meV per atom below the crystal."]}, "run_times": {"this_property": ["Our DFT code, r²SCAN single point (4 atoms, 192 k-points): 4 s on 4 vCPUs (Intel Xeon).", "Our DFT code, HSE06 single point with band energies (4 atoms, 108 k-points, bands at 1 k-point): 6 s on 16 vCPUs (Intel Xeon).", "Our DFT code, r²SCAN single point with band energies (4 atoms, 567 k-points, bands at 4 k-points): 5 s on 4 vCPUs (Intel Xeon).", "Our DFT code, r²SCAN DFPT Γ-point phonons, permittivity and Born charges with their ground state (4 atoms, 192 k-points, further k-points of its own for the field's response): 11 s on 4 vCPUs (AMD EPYC).", "pydefect, finite-size charge corrections, 11 runs: 2 s each on 4 vCPUs (AMD EPYC), summing to 22 s.", "Our DFT code, r²SCAN single point, 5 runs (72 atoms, 1 k-point): from 13 s (charged cell) to 51 s on 4 vCPUs (Intel Xeon), summing to 2.0 min.", "Our DFT code, r²SCAN single point with band energies (4 atoms, 567 k-points, bands at 28 k-points): 4 s on 4 vCPUs (Intel Xeon).", "Its runs, timed or not, include those on the perfect crystal, and any on an element, but not those behind its hull of competing phases."]}}